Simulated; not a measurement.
{"molecule": "RhS2", "what": "The cross section and rate for the ionisation of rhodium disulfide by electrons, with its polarisability, in the gas", "formula": "RhS2", "about": "Each species is calculated as one molecule in vacuum, in its lowest form found. Molecules are chosen to fill series, and some have never been made.", "series": ["The ions of MS2, in the gas"], "method": {"structure": "The lowest form found of the neutral, a quartet, from starts that the learned potential OrbMol-v2 proposed. It was relaxed in ωB97X-D3(BJ), in PySCF.", "cross_section": "The binary-encounter-Bethe (BEB) model of Kim and Rudd (Phys. Rev. A 50, 3954), a formula with no fitted constant, on the binding and kinetic energies of Hartree–Fock orbitals from PySCF 2.15.1. Those are in def2-TZVP. The level with the largest share (53%) of the orbital that ωB97X-D3(BJ)'s ion lacks is moved to ωB97M-V's vertical ionisation energy, as is any that lies above that, and the others keep Hartree–Fock's energies, which are often too deep. The rates depend strongly on those levels, so they're rougher than the peak. It's the total over all the ions that a collision gives, but leaves out excitation followed by autoionisation. Orbitals of like energies are listed together. Atoms beyond Ne have that basis uncontracted, and SBKJC core potentials, after Huo and Kim (Chem. Phys. Lett. 319, 576). Ionisation from those cores is left out.", "on_G₀W₀'s_levels": "The same sum, on ωB97X-D3(BJ)'s orbitals in that basis, with their binding energies from PySCF's G₀W₀ (density-fitted, by analytic continuation), and with no level moved. Each estimates a band of the photoelectron spectrum, without spin–orbit coupling, though beyond about 20 eV a real band often breaks up into satellites. Levels that DFT puts deeper than 40 eV only keep DFT's energies, and are marked so. A level's make-up is Löwdin's, in the free atoms' orbitals. Each spin has levels of its own, which only roughly stand for the ion's multiplets.", "dipole_and_polarisability": "ωB97M-V without its VV10 term, in PySCF, with all electrons in x2c-TZVPPall and diffuse functions. The polarisability is the electronic part alone, from the dipole in small static fields."}, "checks_against_measurements": ["On 1 measured peak cross section of a transition metal's compound, BEB on Hartree–Fock's levels is off by 0.30 Å² (2.0%), but that is too few to judge. BEB on G₀W₀'s levels is off by 9.7%.", "The rates, and the cross sections away from the peak, aren't checked.", "On 23 measured first photoelectron bands of transition metals' compounds (mostly closed shells), G₀W₀ is off by a mean of 0.25 eV (2.6%) and at most 0.7 eV, which passes the limit of 5% that was set beforehand. Their deeper levels aren't checked.", "On 16 measured polarisabilities (of hydrides, halides, three metallocenes and OsO4), ωB97M-V is off by a mean of 0.31 Å³ (3.6%), which passes the limit of 6% that was set beforehand, as do its trends. It had no case like this one, so this counts as unchecked."], "doubts": ["Some of these results are doubtful; see the notes after them."], "vertical_ionisation_energy_eV": {"ωB97M-V": 8.94, "PBE0-D3(BJ)": 8.96, "r²SCAN-D4": 8.96, "B2GP-PLYP-D3(BJ)": 9.37, "CCSD(T)": 9.01}, "Hartree–Fock_orbitals_[binding_eV,kinetic_eV,electrons]": [[9.0, 35.8, 1], [9.5, 34.3, 1, "moved to the ionisation energy"], [9.6, 21.5, 1], [10.0, 26.8, 1], [10.8, 25.9, 1], [11.0, 32.6, 1], [11.6, 38.6, 1], [11.8, 28.1, 1], [12.7, 37.4, 1], [12.7, 63.7, 1], [13.3, 65.0, 1], [13.7, 45.1, 1], [14.7, 55.2, 1], [14.8, 63.9, 1], [15.1, 62.1, 1], [15.8, 57.9, 2], [23.2, 17.3, 1], [23.6, 14.6, 1], [25.5, 16.3, 1], [25.9, 14.4, 1], [64.4, 65.0, 2], [65.1, 64.5, 1], [67.5, 64.8, 3], [102.3, 43.2, 1], [104.6, 43.1, 1]], "BEB_cross_section_Å²": {"10 eV": 0.202, "12 eV": 1.02, "15 eV": 2.72, "20 eV": 5.47, "30 eV": 8.89, "50 eV": 11.4, "70 eV": 11.8, "100 eV": 11.4, "200 eV": 8.94, "500 eV": 5.24, "1000 eV": 3.17}, "its_peak": {"eV": 69, "Å²": 11.8}, "BEB_rate_coefficient_for_Maxwellian_electrons_m³_per_s": {"kT = 2 eV": {"value": 5.1e-16, "with_the_methods'_highest_and_lowest_ionisation_energies": [4.6e-16, 5.1e-16]}, "kT = 3 eV": {"value": 3.6e-15, "with_the_methods'_highest_and_lowest_ionisation_energies": [3.4e-15, 3.6e-15]}, "kT = 5 eV": {"value": 2.1e-14, "with_the_methods'_highest_and_lowest_ionisation_energies": [2e-14, 2.1e-14]}, "kT = 10 eV": {"value": 9.4e-14, "with_the_methods'_highest_and_lowest_ionisation_energies": [9.2e-14, 9.4e-14]}}, "on_G₀W₀'s_levels": {"G₀W₀_levels_[binding_eV,kinetic_eV,electrons,make-up]": [[9.0, 21.4, 1, "93% S 3p"], [9.0, 38.6, 1, "63% S 3p, 26% Rh 4d"], [9.0, 43.9, 1, "70% S 3p, 30% Rh 4d"], [9.1, 45.7, 1, "48% Rh 4d, 42% S 3p"], [9.7, 43.3, 2, "57% S 3p, 38% Rh 4d"], [10.1, 20.2, 1, "98% S 3p"], [10.4, 44.7, 1, "57% Rh 4d, 41% S 3p"], [10.9, 51.9, 1, "72% Rh 4d, 27% S 3p"], [11.5, 46.5, 1, "51% Rh 4d, 43% S 3p"], [12.1, 38.3, 1, "49% S 3p, 47% Rh 4d"], [12.2, 50.6, 2, "59% Rh 4d, 38% S 3p"], [12.5, 46.2, 1, "49% Rh 4d, 42% S 3p"], [12.5, 53.2, 1, "69% Rh 4d, 30% S 3p"], [13.1, 48.6, 1, "52% Rh 4d, 40% S 3p"], [13.4, 53.1, 1, "70% Rh 4d, 28% S 3p"], [20.5, 17.7, 1, "87% S 3s"], [20.8, 14.6, 1, "82% S 3s"], [21.6, 16.7, 1, "90% S 3s"], [21.8, 14.2, 1, "85% S 3s"], [57.5, 65.2, 3, "99% Rh 4p", "DFT's"], [58.6, 65.4, 2, "100% Rh 4p", "DFT's"], [59.3, 65.1, 1, "98% Rh 4p", "DFT's"], [91.5, 43.9, 2, "98% Rh 4s", "DFT's"]], "BEB_cross_section_Å²": {"10 eV": 0.347, "12 eV": 1.54, "15 eV": 3.85, "20 eV": 7.0, "30 eV": 10.9, "50 eV": 13.6, "70 eV": 14.0, "100 eV": 13.3, "200 eV": 10.4, "500 eV": 6.02, "1000 eV": 3.63}, "its_peak": {"eV": 66, "Å²": 14.0}, "BEB_rate_coefficient_for_Maxwellian_electrons_m³_per_s": {"kT = 2 eV": 7.4e-16, "kT = 3 eV": 5e-15, "kT = 5 eV": 2.7e-14, "kT = 10 eV": 1.2e-13}, "agreement": "Its first level, at 8.96 eV, is within 1% of ωB97M-V's vertical ionisation energy. Its peak is 18% above that on Hartree–Fock's levels, and its rate at kT = 3 eV is 39% above theirs."}, "in_ωB97M-V": {"dipole_moment_D": 2.52, "mean_polarisability_Å³": 13.2}, "atoms_in_ωB97X-D3(BJ)_Å": "Rh 0.000 0.000 0.000; S -0.143 -2.025 0.313; S 1.684 0.595 1.015", "notes_on_the_results": {"doubts": ["Hartree–Fock settled in another electronic state than DFT's, so the sum on its levels is rougher than usual.", "The doublet of RhS2 lies too close to its quartet to be sure of its spin.", "One start of RhS2 rearranged or fell apart, and ended 0.3 eV lower in the search's def2-SVP. The values are for the intact form.", "In ωB97M-V, RhS2⁺ at the neutral's structure is a mixture of spins (⟨S²⟩ is 2.63, against 2.00 for a pure triplet), and no energy is corrected for that.", "The run of RhS2⁺ at the neutral's structure with spin–orbit coupling didn't converge in its own spin, so its values lack that shift."]}, "run_times": ["ωB97X-D3(BJ) relaxations of a neutral species, with its vibrations, and its single points in four functionals and with spin–orbit coupling, and its ions at that structure, its Hartree–Fock orbitals and its dipole in small fields, in PySCF (3 atoms): 786 s on 4 vCPUs (AMD EPYC).", "ωB97X-D3(BJ) single points of a neutral and its cation, with the neutral's Hartree–Fock orbitals and G0W0 levels, in PySCF (3 atoms): 82 s on 4 vCPUs (AMD EPYC)."]}